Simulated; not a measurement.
{"material": "amorphous Hf₅₈Al₂₅Ta₁₇ oxide", "nominal_atomic_percent": {"Al": 8.45, "Hf": 19.59, "O": 66.22, "Ta": 5.74}, "how_its_cells_were_made": "The learned potential PET-MAD-S 1.6 cooled 6 melts of about 99 atoms (starting temperature 4200 to 4500 K) at 92 to 99 K/ps, with its pressure corrected to DFT's, to 45% of their starting temperature, and then to 300 K in a few ps. VASP, in r²SCAN+rVV10 without spin, then relaxed each glass's atoms and volume at 0 K. Springs kept the hot anions from pairing. So fast a quench leaves more disorder than a real glass has, and the composition may really crystallise or unmix.", "cell": "Number 6 of 6. One cell's values scatter about the glass's.", "atoms_in_the_cell": {"Al": 8, "Hf": 19, "O": 65, "Ta": 6}, "structure": {"method": "A learned potential's quench, last relaxed in r²SCAN+rVV10 by our DFT code.", "cubic_cell_side_angstrom": 10.457, "positions_angstrom": {"Al": [[8.11, 2.65, 6.54], [7.97, 2.54, 9.8], [3.11, 6.67, 1.37], [2.97, 4.13, 9.51], [5.35, 3.37, 8.2], [7.6, 5.08, 7.82], [6.55, 0.75, 5.38], [2.32, 4.64, 4.76]], "Hf": [[2.25, 3.68, 1.98], [7.58, 10.12, 9.98], [5.62, 6.68, 3.91], [5.16, 2.76, 3.63], [1.48, 1.51, 4.63], [8.88, 6.56, 5.51], [2.68, 9.7, 1.17], [0.31, 4.26, 7.11], [1.06, 7.26, 3.79], [5.91, 10.11, 2.74], [3.69, 9.67, 5.14], [9.24, 9.82, 4.84], [9.26, 7.5, 8.91], [9.92, 0.3, 7.69], [1.39, 7.8, 6.91], [4.72, 1.66, 0.38], [5.83, 4.73, 1.21], [6.5, 8.49, 7.06], [0.52, 2.34, 10.08]], "O": [[7.45, 0.05, 3.97], [7.91, 8.46, 5.54], [9.91, 6.91, 0.43], [7.03, 8.06, 2.77], [4.72, 8.71, 3.64], [9.82, 2.43, 7.11], [10.01, 9.11, 3.02], [5.0, 3.62, 9.96], [5.79, 6.14, 10.28], [0.38, 8.86, 8.34], [6.65, 2.54, 5.43], [8.42, 5.61, 9.3], [2.8, 5.24, 0.43], [1.38, 3.38, 5.67], [2.63, 6.48, 7.69], [8.72, 4.55, 6.48], [7.89, 5.9, 1.64], [10.38, 6.37, 7.62], [2.56, 2.63, 0.1], [7.64, 8.0, 10.36], [7.82, 6.85, 7.39], [5.88, 9.56, 0.78], [9.58, 6.72, 3.35], [1.29, 1.09, 8.51], [8.41, 9.29, 8.21], [7.54, 3.78, 0.58], [5.95, 4.55, 3.26], [6.07, 1.7, 2.13], [2.28, 10.34, 3.81], [7.28, 6.05, 4.68], [1.33, 3.86, 8.78], [0.41, 0.09, 5.95], [8.67, 9.81, 1.24], [3.08, 3.12, 3.94], [4.64, 6.33, 2.15], [6.01, 9.42, 8.83], [6.61, 1.41, 10.07], [10.35, 8.09, 5.43], [8.18, 0.72, 6.37], [3.75, 4.25, 7.91], [3.67, 8.03, 0.26], [0.95, 0.21, 0.76], [0.37, 4.13, 1.06], [3.89, 5.39, 5.22], [2.01, 5.43, 3.11], [4.55, 1.75, 8.27], [3.02, 9.27, 7.28], [0.95, 5.79, 5.41], [5.55, 10.05, 6.28], [9.46, 3.52, 9.53], [5.93, 4.91, 7.35], [1.19, 2.05, 2.54], [2.44, 8.0, 5.11], [5.22, 7.38, 5.84], [5.11, 7.34, 8.23], [3.43, 0.11, 9.9], [7.25, 3.11, 8.16], [9.32, 1.95, 1.13], [5.0, 0.81, 4.31], [9.91, 1.16, 3.94], [9.07, 1.07, 9.37], [2.01, 7.89, 2.08], [4.29, 3.31, 1.78], [3.95, 0.45, 1.91], [2.94, 1.07, 6.11]], "Ta": [[10.09, 0.63, 2.1], [3.07, 0.57, 7.99], [9.16, 4.97, 0.5], [5.49, 7.94, 10.06], [4.3, 5.98, 7.01], [8.65, 7.78, 1.9]]}}, "density": {"method": "The volume that VASP's r²SCAN+rVV10 gave after the learned potential's quench.", "known_error": "It was 4% from the measured density (root mean square) in 45 oxide glasses and dense films.", "g_per_cm3": 8.32}, "thermal_conductivity": {"method": "Calculated by the harmonic theory of Allen and Feldman, in r²SCAN+rVV10 without spin, by our plane-wave PAW DFT code. That relaxed the cell's atoms again at its volume, to 0.003 eV/Å, and found its force constants by perturbation theory, at 500 eV and Γ. They were interpolated to 4×4×4 wavevectors, with the long-ranged forces of the Born charges. A mode's diffusivity sums its couplings to the others by the heat flux, and we gave that sum's delta function a Gaussian's standard deviation of 1.3 meV, which is four spacings of the lower half of the modes. The modes have Bose–Einstein statistics, and the structure is frozen at every temperature. Anharmonicity, the long free paths of sound waves, any electrons' heat and a film's interfaces are left out.", "known_error": "It usually reads low, and it failed its check on films. For about 55 bulk oxide glasses at room temperature, it gave a median 0.8 of the measured value, and 0.65 to 1.1 for eight in ten. About a quarter of those were measured as diffusivities, which we multiplied by our own heat capacities. For 19 oxide and nitride films the median was 0.8 too, but that range was 0.5 to 1.6, and it predicted the changes between one laboratory's films no better than assuming none. In–Zn and In–Ga–Zn oxides read 0.45 to 0.75, and no oxide of Hf or Zr could be checked. Other temperatures are nearly unchecked, and the cold values can be much lower still, as Si₃N₄'s was at 100 K.", "cautions": ["Some of these results are doubtful; see the notes after them."], "at_300_k_w_per_m_k": 0.874, "along_x_y_and_z_at_300_k_w_per_m_k": [0.825, 0.882, 0.914], "by_temperature_w_per_m_k": {"100 K": 0.385, "150 K": 0.554, "200 K": 0.692, "250 K": 0.796, "300 K": 0.874, "400 K": 0.973, "500 K": 1.03, "600 K": 1.06}, "notes_on_the_results": {"cautions": ["In this cell, some interpolated modes away from Γ are imaginary, and are left out.", "In this cell, halving or doubling the Gaussian changes the value at 100 K by 10%."]}}, "dielectric_response": {"method": "Perturbation theory in r²SCAN+rVV10 by our DFT code, on a shifted 2×2×2 mesh, with the ions' part from the harmonic modes at Γ. One soft mode can dominate that part in a cell.", "known_error": "These weren't themselves checked against measurements. In 356 oxide cells both constants were a median 2% above those of a method in VASP, whose static constant erred by about 25% against measured oxides. That one was 1.6 to 1.8 times too high for five of nine films with much La or Zr, and only 0.4 to 0.6 of the four highest measured constants, those of Nb₂O₅, SrTa₂O₆, LaLuO₃ and a bismuth borate.", "electronic_dielectric_constant": 4.2, "static_dielectric_constant": 18.9, "mean_born_charges_e": {"Al": 3.07, "Hf": 4.95, "O": -2.35, "Ta": 5.7}}, "run_times": ["r²SCAN+rVV10 relaxation, perturbation theory with a field and Allen–Feldman sums in our DFT code (98 atoms): 570 s on 16 vCPUs (AMD EPYC)."]}